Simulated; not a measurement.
{"formula": "MnPdPtO6", "space_group": "P-31c", "property": "band gap and magnetic moments under pressure", "method": {"name": "r²SCAN, from cells of slightly less and more volume with the shape and atoms relaxed, at 0 K", "program": "dft", "known_error": "In our tests of r²SCAN on nine mostly stiff crystals without moments, the gap's dE/d ln V was on average 1.0 eV from the measured one and its dE/dP 7 meV per GPa, though a soft crystal's error per GPa can be many times that, and those tests say nothing of a magnet's slopes."}, "notes": ["The slopes leave out spin–orbit coupling, which can change them.", "The remaining notes are on the crystal's structure and ground state.", "r²SCAN can choose the wrong magnetic order, or give one to a crystal that really has none."], "caution": "The crystal's structure or ground state is in some doubt; see the notes after the results.", "structure": {"cell": {"a": 5.022, "c": 8.227}, "sites": [["Mn", "2b", 0, 0, 0], ["Pd", "2c", "1/3", "2/3", 0.25], ["Pt", "2d", "2/3", "1/3", 0.25], ["O", "12i", -0.0001, 0.3311, 0.6198]], "relaxed_in": "r²SCAN", "starting_structure": "a calculated one from the Alexandria database"}, "values": {"gap_slope_with_pressure_meV_per_GPa": 15.7, "gap_slope_with_log_volume_eV": -3.41, "least_direct_gap_slope_with_log_volume_eV": -3.88, "log_moment_slope_with_log_volume": 0.8, "hydrostatic_bulk_modulus_GPa": 217}, "ground_state": {"method": "r²SCAN", "program": "dft", "energy_above_hull_meV_per_atom": 139, "band_gap_eV": 0.26, "band_gap_with_spin_orbit_eV": 0.26, "magnetic_order": "antiferromagnetic"}, "notes_on_the_results": {"notes": ["With 1% less and more volume (steps of 0.01 in ln V), and the shape and atoms relaxed, in the same magnetic order, the pressure changes by +2.23 and −2.12 GPa, which is a bulk modulus of 217 GPa. Each 1% of volume changes a by 0.19% and c by 0.61%.", "The r²SCAN gap changes by +34 meV when squeezed and by −34 meV when stretched, so dE/d ln V is −3.41 eV and dE/dP is 15.7 meV per GPa.", "The least direct gap changes by +39 meV when squeezed and by −39 meV when stretched, so its dE/d ln V is −3.88 eV and its dE/dP is 17.9 meV per GPa.", "The integral of the spin density's size, which is 0.37 μB per atom, changes by −0.76% when squeezed and by +0.84% when stretched, so d ln m/d ln V is 0.80.", "The remaining notes are on the crystal's structure and ground state.", "A non-collinear magnetic order, of which none was calculated, is likely to be lower.", "The ground state's band edges weren't searched for again with spin–orbit coupling, so its gap with that may be too wide.", "Without a U, the gap in r²SCAN of a compound with moments on an open d shell can be several times too narrow."]}, "run_times": {"this_property": ["r²SCAN relaxation in a fixed cell, 7 runs (36 atoms, 120 k-points, spin-polarised): from 26 s (1 step) to 3.5 min (5 steps) on 16 vCPUs, summing to 12 min.", "r²SCAN single point with band energies, 3 runs (36 atoms, 120 k-points, spin-polarised): from 41 s to 2.8 min (both of those: bands at 126 k-points) on 16 vCPUs, summing to 5.3 min.", "Together these used 4.6 vCPU-hours."]}}